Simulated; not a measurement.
{"formula": "Y6RhP2S3", "space_group": "C2/m", "property": "electric field gradients and quadrupole couplings", "method": {"name": "r²SCAN", "program": "dft", "known_error": "In our tests on 74 crystals, 83 quadrupole couplings of various elements lay typically 10% from the measured ones, and within 25% four times in five, though small ones can be far off."}, "notes": ["The gradients are for atoms at rest. Vzz is the tensor's principal value of largest size. A coupling is the size of eQVzz/h, for the isotope's tabulated quadrupole moment Q (Stone, IAEA, INDC(NDS)-0833, 2021). A site's number counts its element's sites in the structure's order."], "caution": "Some of these results are doubtful; see the notes after them.", "values": {"sites": {"Y1": {"Vzz_1e21_V_per_m2": 0.44, "asymmetry": 0.9}, "Y2": {"Vzz_1e21_V_per_m2": 0.5, "asymmetry": 0.19}, "Y3": {"Vzz_1e21_V_per_m2": -0.7, "asymmetry": 0.13}, "Rh": {"Vzz_1e21_V_per_m2": 5.34, "asymmetry": 0.51}, "P": {"Vzz_1e21_V_per_m2": 0.72, "asymmetry": 0.03}, "S1": {"Vzz_1e21_V_per_m2": -1.04, "asymmetry": 0.5, "Vzz_axis": "at 49° to its shortest bond (to Y)", "isotope": "33S", "quadrupole_coupling_size_MHz": 1.75, "highest_NQR_line_MHz": 0.911}, "S2": {"Vzz_1e21_V_per_m2": -0.91, "asymmetry": 0.35, "Vzz_axis": "at 37° to its shortest bond (to Y)", "isotope": "33S", "quadrupole_coupling_size_MHz": 1.53, "highest_NQR_line_MHz": 0.781}}}, "structure": {"cell": {"a": 17.335, "b": 3.949, "c": 8.022, "beta": 103.64}, "sites": [["Y", "4i", 0.1626, 0, 0.0868], ["Y", "4i", 0.1692, 0, 0.579], ["Y", "4i", 0.4994, 0, 0.7541], ["Rh", "2a", 0, 0, 0], ["P", "4i", 0.3337, 0, 0.6652], ["S", "2c", 0, 0, 0.5], ["S", "4i", 0.3303, 0, 0.1674]], "relaxed_in": "r²SCAN", "starting_structure": "a calculated one from the Alexandria database"}, "ground_state": {"method": "r²SCAN", "program": "dft", "energy_above_hull_meV_per_atom": 60, "magnetic_order": "none"}, "notes_on_the_results": {"notes": ["By Löwdin's projections, S1's p orbital along the axis of Vzz holds 1.59 electrons, and the two across it 1.59 each on average; S2's p orbital along the axis of Vzz holds 1.60 electrons, and the two across it 1.60 each on average. These counts move charge from anions to cations, so they compare only between sites with like neighbours, and to about 0.03 electron. In our tests an imbalance of under 0.2 electron followed the gradient poorly.", "At Y1, Y2, Y3, Rh and P, a coarser mesh of k-points may change the gradient by up to a quarter, or by 0.04 × 10²¹ V/m² where it is small.", "Where the asymmetry is near 1, Vzz's sign and axis say little."]}, "run_times": {"this_property": ["r²SCAN single point with electric field gradients, 2 runs (12 atoms): 11 s (405 k-points) and 19 s (756 k-points) on 16 vCPUs (AMD EPYC).", "r²SCAN single point (12 atoms, 405 k-points): 17 s on 16 vCPUs (AMD EPYC).", "Together these used 13 vCPU-minutes."]}}